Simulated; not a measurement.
{"formula": "Ba2ZnF8", "space_group": "C2/m", "property": "refractive index and optical absorption", "method": {"name": "r²SCAN by independent particles, moved to HSE06's gap, without excitons, local fields, phonons or spin–orbit coupling", "program": "dft", "known_error": "We have no test on magnets, and in our tests on 54 other crystals with direct gaps over 1.2 eV, it missed the refractive index measured below the gap by 3% on average."}, "notes": ["The onsets share the error of HSE06's gap. We have no test on such magnets, and in our tests on 44 magnetic insulators of 3d metals HSE06 missed the measured gap by 0.7 eV on average.", "The remaining notes are on the crystal's structure and ground state.", "Where the moments lie on non-metals, the gap in r²SCAN can be far narrower than a hybrid functional's.", "r²SCAN can choose the wrong magnetic order, or give one to a crystal that really has none."], "caution": "Some of these results are doubtful; see the notes after them.", "values": {"refractive_index_at_long_wavelengths": 1.87, "electronic_permittivity": 3.55, "refractive_index_at_589_nm": 3.1, "refractive_index_at_589_nm_by_polarisation": {"along b": 1.67, "at 33° from c": 2.95, "at 13° from a": 4.68}, "birefringence_at_long_wavelengths": 0.528, "birefringence_at_589_nm": 3.007, "abbe_number": null, "onset_of_direct_absorption_at_1_per_μm_eV": 1.99, "onset_above_band_gap_eV": 0.0, "onset_of_direct_absorption_at_10_per_μm_eV": 2.12, "direct_absorption_at_589_nm_per_μm": 7.4, "efficiency_of_an_ideal_solar_cell_0.5_μm_thick_by_direct_absorption_percent": 22.5}, "structure": {"cell": {"a": 14.852, "b": 4.562, "c": 5.09, "beta": 110.14}, "sites": [["Ba", "4i", 0.3334, 0, 0.3263], ["Zn", "2a", 0, 0, 0], ["F", "4i", 0.0803, 0, 0.3698], ["F", "4i", 0.1126, 0, 0.9168], ["F", "4i", 0.2698, 0, 0.757], ["F", "4i", 0.4979, 0, 0.1854]], "relaxed_in": "r²SCAN", "starting_structure": "a calculated one from the Alexandria database"}, "ground_state": {"method": "r²SCAN", "program": "dft", "energy_above_hull_meV_per_atom": 60, "magnetic_order": "antiferromagnetic"}, "notes_on_the_results": {"notes": ["Every transition is moved up by 1.15 eV, which makes the least direct gap 1.99 eV, as in HSE06. That is also its band gap.", "The transition across r²SCAN's least direct gap is forbidden or nearly so: its Kane energy 2|p|²/m is under 0.01 eV. No transition at that point up to 3.0 eV higher has a mean Kane energy of 1 eV.", "Some polarisation reaches 1 per μm at 1.99 eV, and at 2.15 eV all of them do, a spread of 0.16 eV. The first polarisation lies at 50° from a and the last along b, 90° apart.", "Up to 9 eV, the mean ε₂, smoothed by 0.1 eV, has peaks of 5.9 at 2.2 eV, 2.1 at 4.3 eV and 2.2 at 5.3 eV.", "Light of 589 nm lies above the direct gap, so the index there is the real part of a complex one, which we haven't tested and which can change fast with the wavelength. The mean index doesn't rise from 656 nm to 486, where it is 2.33 and 1.72, so it has no Abbe number.", "The mean indices, the absorption, its onsets and the efficiency are from n and k averaged over the three principal polarisations, whose permittivities are the eigenvalues of the complex tensor. The electronic permittivity is the mean of those eigenvalues in the static limit, and so needn't be the mean index squared. At 589 nm the three polarisations have indices of 1.67, 2.95 and 4.68, and coefficients 4πk/λ of 0.11, 1.1 and 21 per μm. The onsets that are given for single polarisations are for linear ones, which needn't be these. Where the polarisations differ much, a real film or powder can be far from their mean, depending on its grains' size and orientation.", "Sunlight (AM1.5G) offers 14.8 mA/cm² above the band gap of 1.99 eV, of which a film 500 nm thick on a mirror, with no reflection at its front, absorbs 14.5. With only the radiative loss of a perfect absorber with that gap, a film's efficiency would be 22.5%. That is as uncertain as the absorption near the edge.", "At photon energies where a polarisation has a negative ε₁ and an ε₂ under 0.05, it reflects light and hardly absorbs it, so its k counts as zero in the absorption, the onsets and the efficiency.", "The shift exceeds the gap that it corrects, so the strength of the absorption near the edge is uncertain. Where that absorption is strong, the index is uncertain too, even at long wavelengths. In a magnet one shift for all transitions is crude, and those within an ion's own shell, which colour many such crystals, are missing."]}, "run_times": {"this_property": ["HSE06 single point with band energies (22 atoms, 25 k-points, bands at 7 k-points, spin-polarised): 47 s on 16 vCPUs (AMD EPYC).", "r²SCAN single point with independent-particle optics (22 atoms, 120 k-points, 60-point k-mesh for the optics, 177 bands, k·p interpolation between the k-points, spin-polarised): 51 s on 16 vCPUs (AMD EPYC).", "r²SCAN single point with independent-particle optics (22 atoms, 120 k-points, 1 k-point for the optics, 49 empty bands, spin-polarised): 54 s on 16 vCPUs (AMD EPYC).", "Together these used 41 vCPU-minutes."]}}